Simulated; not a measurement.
{"formula": "Cu2HfSeS2", "space_group": "C2/m", "property": "band gap", "method": {"name": "HSE06, without phonons or spin–orbit coupling, but for the values that name the coupling", "program": "dft", "known_error": "In our tests on nine compounds of Cu with an early transition metal, HSE06 was usually too wide, by 0.3 eV on average, and in two such oxides of Ag it was within 0.25."}, "notes": ["The change that spin–orbit coupling makes to the gap is from HSE06 made self-consistent with it.", "Coordinates of k are in the reciprocal axes of the conventional cell."], "values": {"band_gap_eV": 1.14, "gap_type": "indirect", "valence_top_at": "zone-boundary point k = (1, 0, 0)", "conduction_bottom_at": "zone-boundary point k = (0, 0, 0.5)", "least_direct_gap_eV": 1.3, "least_direct_gap_at": "zone-boundary point k = (0, 0, 0.5)", "band_gap_with_spin_orbit_eV": 1.14, "least_direct_gap_with_spin_orbit_eV": 1.3}, "structure": {"cell": {"a": 18.426, "b": 3.763, "c": 6.621, "beta": 94.85}, "sites": [["Cu", "4i", 0.0403, 0, 0.1673], ["Cu", "4i", 0.2936, 0, 0.5368], ["Hf", "4i", 0.3493, 0, 0.951], ["Se", "4i", 0.4201, 0, 0.6309], ["S", "4i", 0.0885, 0, 0.8545], ["S", "4i", 0.2437, 0, 0.215]], "relaxed_in": "r²SCAN", "starting_structure": "a calculated one from the Open Quantum Materials Database"}, "ground_state": {"method": "r²SCAN", "program": "dft", "energy_above_hull_meV_per_atom": 24, "band_gap_eV": 0.51, "band_gap_with_spin_orbit_eV": 0.51, "magnetic_order": "none"}, "run_times": {"this_property": ["HSE06 single point with band energies, 2 runs (12 atoms): 19 s (25 k-points, bands at 2 k-points) and 40 s (80 k-points, bands at 5 k-points) on 16 vCPUs (AMD EPYC).", "HSE06+SOC single point with band energies (12 atoms, 25 k-points, bands at 2 k-points): 68 s on 32 vCPUs (AMD EPYC).", "Together these used 52 vCPU-minutes."]}}